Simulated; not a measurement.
{"formula": "HfNiPd", "space_group": "Amm2", "property": "Bader charges", "method": {"name": "r²SCAN, with Bader's analysis of the density", "program": "our DFT code", "known_error": "In our tests on over 100 crystals, our DFT code's and VASP's mean charges of an element differed by 0.01 e in the median, and by about 0.3 e at most, in perchlorates, where our DFT code's match a calculation with all the electrons."}, "notes": ["Sites are numbered by element in the order of the structure's list, and are given only where an element's atoms differ by 0.05 e or more.", "A Bader charge is not an oxidation state: in a salt it's usually smaller, and in an alloy it also counts how the atoms share the space.", "Our own script averages the atoms' charges, and gives any maximum of the density on a bond between two like atoms of a non-metal or metalloid to those atoms.", "Electrons between the atoms, as in an electride, count as an atom's unless the density has a maximum there.", "The values leave out spin–orbit coupling."], "structure": {"cell": {"a": 4.015, "b": 3.614, "c": 12.686}, "sites": [["Hf", "2a", 0, 0, 0], ["Hf", "2b", 0.5, 0, 0.2024], ["Ni", "2a", 0, 0, 0.3422], ["Ni", "2a", 0, 0, 0.6799], ["Pd", "2b", 0.5, 0, 0.5306], ["Pd", "2b", 0.5, 0, 0.8544]], "relaxed_in": "r²SCAN", "starting_structure": "a calculated one from the Alexandria database"}, "values": {"mean_charges_e": {"Hf": 1.65, "Ni": -0.61, "Pd": -1.04}, "charges_of_unlike_sites_e": {"Ni1": -0.46, "Ni2": -0.77, "Pd1": -1.22, "Pd2": -0.86}, "mean_basin_volumes_Å3": {"Hf": 13.0, "Ni": 14.6, "Pd": 18.5}}, "ground_state": {"method": "r²SCAN", "program": "our DFT code", "energy_above_hull_meV_per_atom": 101, "magnetic_order": "none"}, "run_times": {"this_property": ["Our DFT code, r²SCAN single point with Bader charges (6 atoms, 972 k-points): 84 s on 4 vCPUs (Intel Xeon)."]}}